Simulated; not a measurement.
{"formula": "Li3Sn2Cl7", "space_group": "Cmc2_1", "property": "orbital make-up of the electronic states", "method": {"name": "r²SCAN, with Löwdin's projections of the states", "program": "our DFT code", "known_error": "In our tests on 61 crystals, our DFT code and VASP agreed within 0.05 eV on a centre and 1 point on a share nine times in ten, but another choice of orbitals often changes a share by 10 to 60% of itself, and typically moves a centre by 0.1 eV, or by 0.3 for an early metal's d and 0.7 for a metal's p."}, "notes": ["Our DFT code projects the states on free atoms' orbitals, made orthogonal by Löwdin's method, and our own script averages over energy, so counts and shares are approximate.", "A shell's centre is the mean energy of the middle 80% of its filled states, over all its element's atoms, and its marks are the means around their 10% and 90% points. Its count includes its share of the bonds, so a formally empty shell has one too.", "Energies are from the valence-band top, and states are counted down to −17 eV. A shell may have gaps between its marks, so its centre is a mean and needn't be a level. Weight in a distant band can pull a mark far out, and the centre too.", "The shares of the highest filled and the lowest empty state are means over any states that are degenerate with them. Those within 0.3 eV can differ, since a flatter band nearby can outweigh that state.", "The rest of the states lies in shells that aren't named, such as most elements' outer s, or in no orbital, as between the atoms. Most metals' empty p shells aren't projected on, so their neighbours' counts and shares take in part of that weight.", "These states are calculated without spin–orbit coupling, which would split Sn 5p.", "The remaining notes are on the crystal's structure and ground state.", "The gap of a halide in r²SCAN is typically 25 to 35% too narrow, by our tests."], "caution": "The crystal's structure or ground state is in some doubt; see the notes after the results.", "structure": {"cell": {"a": 23.431, "b": 6.831, "c": 7.247}, "sites": [["Li", "4a", 0, 0.2014, 0], ["Li", "8b", 0.1964, 0.2603, -0.0144], ["Sn", "8b", 0.1047, 0.2262, 0.4115], ["Cl", "4a", 0, 0.0445, 0.7213], ["Cl", "8b", 0.0868, 0.3678, 0.0597], ["Cl", "8b", 0.1626, 0.0467, 0.7188], ["Cl", "8b", 0.2053, 0.3957, 0.3824]], "relaxed_in": "r²SCAN", "starting_structure": "a calculated one from the Alexandria database"}, "values": {"filled_shells": {"Sn 5s": {"electrons_per_atom": 1.9, "centre_eV": -4.4, "lower_mark_eV": -7.3, "upper_mark_eV": -0.3}, "Sn 5p": {"electrons_per_atom": 1.3, "centre_eV": null, "lower_mark_eV": null, "upper_mark_eV": -1.4}, "Cl 3p": {"electrons_per_atom": 5.6, "centre_eV": -2.44, "lower_mark_eV": -4.0, "upper_mark_eV": -1.2}}, "shares_within_0.3_eV_of_the_valence_band_top_percent": {"Cl 3p": 62, "Sn 5s": 31, "Sn 5p": 5, "the rest": 1}, "shares_within_0.3_eV_of_the_conduction_band_bottom_percent": {"Sn 5p": 73, "Cl 3p": 12, "Sn 5s": 2, "the rest": 13}, "shares_of_the_highest_filled_state_percent": {"Cl 3p": 60, "Sn 5s": 33, "Sn 5p": 6, "the rest": 1}, "shares_of_the_lowest_empty_state_percent": {"Sn 5p": 75, "Cl 3p": 10, "Sn 5s": 1, "the rest": 14}}, "ground_state": {"method": "r²SCAN", "program": "our DFT code", "energy_above_hull_meV_per_atom": 40, "magnetic_order": "none"}, "notes_on_the_results": {"notes": ["Part of Sn 5p lies far down, among the s bands, which pull its lower mark down to −14.8 eV, and can pull its centre too, which comes out at −4.60 eV, so neither is given as a value.", "The remaining notes are on the crystal's structure and ground state.", "The crystal's relaxation moved far from the starting structure."]}, "run_times": {"this_property": ["Our DFT code, r²SCAN single point with density of states (24 atoms, 4×4×4 k-mesh, 648-point k-mesh for the density of states): 4.4 min on 16 vCPUs (Intel Xeon)."]}}